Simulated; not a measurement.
{"material": "Cmcm HfSi₂(021) on P6₃/mmc Cr₂AlC(0001)", "family": "joints between two conductors", "design": {"substrate": "Cr2AlC", "film": "HfSi2", "fit": 1}, "method": "One abrupt interface between two stoichiometric slabs in vacuum, at 0 K, with the film strained to the substrate. Indices are on the axes of each space group's standard setting. Each crystal was relaxed beforehand in r²SCAN+rVV10 in VASP. The learned potential PET-MAD ranked its faces and endings, and with D3 chose the arrangement, and but for magnetic metals and some other magnets set the film's thinning and inner displacements and each slab's far face, which DFT holds as they are. r²SCAN+rVV10 in our DFT code (PAW, 480 eV, dipole correction) relaxed up to 6 Å on each side of the interface, and the same atoms of each slab alone, for up to three pairs of endings. The values are those of the pair with the highest work of separation less the cost of its two cuts, which is the potential's less what the bare slabs gain in DFT.", "check_against_measurements": {"summary": "The works were compared with published values for 30 pairs. The 6 pairs of solid elements, whose values rest on estimated surface energies, were 0.27 J/m² off (root mean square), but the 24 of a metal on a carbide, nitride or boride, mostly measured as liquid drops and then raised by 28% (the median by which the solid metals' calculated surface energies exceed their liquids' measured surface tensions), were 1.3 J/m² too high on average, and their differences hardly beat predicting none (1.15 against 1.26 J/m²). The work functions of 41 faces, nearly all of elements, were 0.31 eV off, and 0.11 eV too low on average. Works between other compounds, and the distance, are unchecked. About a fifth of the library was added after this comparison: most of its magnets, ordered alloys and semimetals, every crystal of over 24 atoms, and those with Pr, Nd or a noble gas.", "properties": {"work of separation": {"bar": "missed, with an error in a change of 1.18 J/m², against a bar of 0.45 and 1.44 for predicting no change", "least_change_taken_as_resolved": "1.45 J/m²"}, "contact potential": {"bar": "missed, with an error in a change of 0.41 eV, against a bar of 0.30 and 0.82 for predicting no change", "least_change_taken_as_resolved": "0.45 eV"}}}, "warnings": ["Cr₂AlC is taken to have no magnetic order, and so has no spin here, whether or not r²SCAN would give it a moment.", "Nothing tests how far the two crystals would react in time, or whether this interface could be grown. Other faces, endings or oxygen contents can give very different values."], "substrate": {"formula": "Cr2AlC", "space_group": "P6_3/mmc", "lattice_lengths_A": [2.824, 2.824, 12.603], "face": "(0001)", "cells_in_the_ending": 1, "outer_planes_before_relaxing": "Cr, C at 1.1 Å, Cr at 2.1 Å", "on_the_relaxed_bare_face": "each element's outermost atom lies at a depth of 0.0 Å for Cr, 1.0 Å for C and 4.2 Å for Al", "bare_work_function_eV": 4.73}, "film": {"formula": "HfSi2", "space_group": "Cmcm", "lattice_lengths_A": [3.649, 14.542, 3.638], "face": "(021)", "cells_in_the_ending": 1, "outer_planes_before_relaxing": "Si, Si at 0.3 Å, Hf₂ at 1.2 Å, Si at 2.0 Å", "on_the_relaxed_bare_face": "each element's outermost atom lies at a depth of 0.0 Å for Si and 1.1 Å for Hf", "note": "The lattice lengths are the unstrained crystal's, and the bare levels the strained film's.", "bare_work_function_eV": 4.93}, "fit": "2 cells of HfSi₂(021) on 9 of Cr₂AlC(0001), with [100] along [5-4-10], in 62.2 Å² and 120 atoms; the film is strained by +4.0% and +0.7% in the plane and −1.1% along its normal", "values": {"work_of_separation_J_per_m2": 4.46, "shortest_distance_across_A": 2.24, "contact_potential_eV": 0.2}, "standard_errors": {}, "definitions": {"work_of_separation_J_per_m2": "The energy to part the interface into two relaxed slabs, with the film still strained.", "shortest_distance_across_A": "The shortest distance between an atom of the substrate and one of the film.", "contact_potential_eV": "The film's work function less the substrate's, on the bare faces that join."}, "search": ["the learned potential PET-MAD, with D3's dispersion, relaxed 32 placings of 2 pairs of endings, and has a work of separation of 4.59 J/m² for this one", "Cr₂AlC ends, before relaxing and in one cell of its face, in Cr, C at 1.1 Å, Cr at 2.1 Å", "HfSi₂ ends, before relaxing and in one cell of its face, in Si, Si at 0.3 Å, Hf₂ at 1.2 Å, Si at 2.0 Å"], "other_endings": [], "bonding": "shortest distance across 2.24 Å (Si–Cr, the film's atom first); contacts within 1.17 times their covalent radii and 0.7 Å of both atoms' shortest: Si–Cr 17.7 per nm² at 2.24–2.59 Å, Hf–Cr 3.2 per nm² at 2.85–3.06 Å", "structure": {"cell_A": [[-1.412, 7.338, 0.0], [-8.473, 0.0, 0.0], [0.0, 0.0, 38.4]], "symbols": "Al Cr C Cr Al Cr C Cr Al Cr C Cr Al Cr C Cr Al Cr C Cr Al Cr C Cr Al Cr C Cr Al Cr C Cr Al Cr C Cr Al Cr C Cr Al Cr C Cr Al Cr C Cr Al Cr C Cr Al Cr C Cr Al Cr C Cr Al Cr C Cr Al Cr C Cr Al Cr C Cr Si Si Hf Hf Si Si Si Si Hf Hf Si Si Si Si Hf Hf Si Si Si Si Hf Hf Si Si Si Si Hf Hf Si Si Si Si Hf Hf Si Si Si Si Hf Hf Si Si Si Si Hf Hf Si Si", "substrate_atoms": 72, "positions_from_the_learned_potential_A": [[-5.65, 1.64, 7.1], [-4.24, 0.82, 9.28], [-5.65, 0.0, 10.34], [-5.65, 1.63, 11.42], [-4.24, 0.82, 13.51], [-5.63, 1.62, 15.64], [-5.62, 0.02, 16.7], [-4.17, 0.85, 17.8], [-7.07, 4.08, 7.1], [-5.65, 3.26, 9.28], [-7.06, 2.45, 10.34], [-7.06, 4.08, 11.42], [-5.65, 3.26, 13.51], [-7.08, 4.07, 15.57], [-7.07, 2.44, 16.63], [-5.72, 3.25, 17.75], [-8.48, 6.53, 7.1], [-7.06, 5.71, 9.28], [-8.47, 4.9, 10.34], [-8.47, 6.52, 11.42], [-7.07, 5.72, 13.51], [-8.49, 6.55, 15.64], [-8.49, 4.93, 16.67], [-6.99, 5.7, 17.66], [-2.83, 1.64, 7.1], [-1.41, 0.82, 9.28], [-2.82, 0.0, 10.34], [-2.82, 1.63, 11.42], [-1.41, 0.81, 13.52], [-2.83, 1.63, 15.63], [-4.22, 7.32, 16.72], [-1.43, 0.81, 17.79], [-4.24, 4.08, 7.1], [-2.82, 3.26, 9.28], [-4.24, 2.45, 10.34], [-4.24, 4.08, 11.42], [-2.82, 3.26, 13.51], [-4.22, 4.02, 15.61], [-4.23, 2.44, 16.76], [-2.79, 3.28, 17.81], [-5.65, 6.53, 7.1], [-4.24, 5.71, 9.28], [-5.65, 4.9, 10.34], [-5.65, 6.52, 11.42], [-4.23, 5.7, 13.52], [-5.63, 6.55, 15.59], [-5.64, 4.85, 16.59], [-4.29, 5.64, 17.71], [-8.48, 1.64, 7.1], [-7.06, 0.82, 9.28], [-8.47, 0.0, 10.34], [-8.47, 1.63, 11.42], [-7.06, 0.82, 13.52], [-8.48, 1.6, 15.64], [-9.88, 7.32, 16.77], [-7.04, 0.81, 17.85], [-1.42, 4.08, 7.1], [-8.47, 3.26, 9.28], [-1.41, 2.45, 10.34], [-1.41, 4.08, 11.42], [-8.49, 3.25, 13.52], [-1.44, 4.1, 15.62], [-1.43, 2.44, 16.71], [-8.5, 3.31, 17.67], [-2.83, 6.53, 7.1], [-1.41, 5.71, 9.28], [-2.82, 4.9, 10.34], [-2.82, 6.52, 11.42], [-1.41, 5.71, 13.52], [-2.8, 6.52, 15.65], [-2.84, 4.89, 16.69], [-1.44, 5.69, 17.91], [-4.47, 5.19, 31.3], [-9.17, 6.1, 30.85], [-5.84, 2.98, 30.19], [-2.37, 3.76, 30.02], [-8.12, 4.4, 29.4], [-4.64, 5.15, 28.99], [-2.47, 5.66, 28.08], [-6.89, 2.74, 27.66], [-4.22, 3.34, 27.02], [-9.13, 4.15, 26.77], [-6.45, 4.76, 26.11], [-3.09, 5.49, 25.76], [-9.38, 6.01, 24.84], [-5.3, 3.09, 24.48], [-2.61, 3.69, 23.81], [-7.53, 4.51, 23.6], [-4.83, 5.11, 22.89], [-1.47, 5.84, 22.52], [-7.07, 2.73, 21.71], [-3.67, 3.43, 21.22], [-1.0, 4.03, 20.54], [-5.9, 4.88, 20.33], [-3.24, 5.47, 19.79], [-8.16, 6.3, 19.47], [-3.76, 1.52, 31.3], [-8.47, 2.43, 30.85], [-6.55, 6.65, 30.19], [-1.66, 0.09, 30.02], [-7.42, 0.73, 29.4], [-3.94, 1.48, 28.99], [-1.76, 1.99, 28.08], [-7.6, 6.41, 27.66], [-4.93, 7.0, 27.02], [-8.43, 0.48, 26.77], [-5.75, 1.09, 26.11], [-2.39, 1.82, 25.76], [-8.67, 2.35, 24.84], [-6.0, 6.75, 24.48], [-1.9, 0.02, 23.83], [-6.83, 0.83, 23.58], [-4.13, 1.44, 22.93], [-0.8, 2.18, 22.51], [-7.72, 6.36, 21.7], [-4.42, 7.1, 21.33], [-0.28, 0.37, 20.59], [-5.25, 1.21, 20.42], [-2.64, 1.62, 19.69], [-7.31, 2.63, 19.46]], "relaxed_positions_A": [[-5.65, 1.64, 7.1], [-4.24, 0.82, 9.28], [-5.65, 0.0, 10.34], [-5.65, 1.63, 11.42], [-4.24, 0.83, 13.5], [-5.64, 1.62, 15.61], [-5.63, 0.02, 16.67], [-4.18, 0.86, 17.74], [-7.07, 4.08, 7.1], [-5.65, 3.26, 9.28], [-7.06, 2.45, 10.34], [-7.06, 4.08, 11.42], [-5.66, 3.26, 13.49], [-7.08, 4.08, 15.54], [-7.07, 2.45, 16.61], [-5.73, 3.26, 17.71], [-8.48, 6.53, 7.1], [-7.06, 5.71, 9.28], [-8.47, 4.9, 10.34], [-8.47, 6.52, 11.42], [-7.07, 5.73, 13.49], [-8.49, 6.55, 15.6], [-8.49, 4.92, 16.63], [-7.02, 5.7, 17.62], [-2.83, 1.64, 7.1], [-1.41, 0.82, 9.28], [-2.82, 0.0, 10.34], [-2.82, 1.63, 11.42], [-1.42, 0.81, 13.5], [-2.83, 1.64, 15.59], [-4.22, 7.34, 16.68], [-1.44, 0.83, 17.72], [-4.24, 4.08, 7.1], [-2.82, 3.26, 9.28], [-4.24, 2.45, 10.34], [-4.24, 4.08, 11.42], [-2.83, 3.26, 13.49], [-4.23, 4.04, 15.58], [-4.24, 2.45, 16.71], [-2.8, 3.28, 17.75], [-5.65, 6.53, 7.1], [-4.24, 5.71, 9.28], [-5.65, 4.9, 10.34], [-5.65, 6.52, 11.42], [-4.23, 5.71, 13.5], [-5.64, 6.56, 15.57], [-5.65, 4.86, 16.58], [-4.28, 5.65, 17.64], [-8.48, 1.64, 7.1], [-7.06, 0.82, 9.28], [-8.47, 0.0, 10.34], [-8.47, 1.63, 11.42], [-7.07, 0.82, 13.5], [-8.48, 1.61, 15.59], [-9.88, 7.33, 16.72], [-7.05, 0.8, 17.8], [-1.42, 4.08, 7.1], [-8.47, 3.26, 9.28], [-1.41, 2.45, 10.34], [-1.41, 4.08, 11.42], [-8.49, 3.26, 13.49], [-1.43, 4.11, 15.58], [-1.43, 2.44, 16.66], [-8.5, 3.29, 17.62], [-2.83, 6.53, 7.1], [-1.41, 5.71, 9.28], [-2.82, 4.9, 10.34], [-2.82, 6.52, 11.42], [-1.42, 5.72, 13.5], [-2.81, 6.53, 15.61], [-2.84, 4.89, 16.65], [-1.44, 5.71, 17.84], [-4.45, 5.18, 31.32], [-9.15, 6.09, 30.87], [-5.82, 2.97, 30.21], [-2.35, 3.75, 30.04], [-8.1, 4.39, 29.42], [-4.62, 5.14, 29.01], [-2.45, 5.66, 28.1], [-6.87, 2.73, 27.68], [-4.2, 3.33, 27.04], [-9.11, 4.14, 26.79], [-6.43, 4.75, 26.13], [-3.07, 5.49, 25.78], [-9.35, 6.01, 24.86], [-5.27, 3.08, 24.49], [-2.6, 3.68, 23.82], [-7.52, 4.51, 23.59], [-4.82, 5.1, 22.89], [-1.47, 5.84, 22.53], [-7.07, 2.71, 21.68], [-3.64, 3.44, 21.19], [-0.99, 4.03, 20.51], [-5.9, 4.88, 20.3], [-3.21, 5.45, 19.7], [-8.18, 6.3, 19.43], [-3.74, 1.51, 31.32], [-8.44, 2.42, 30.87], [-6.52, 6.64, 30.21], [-1.64, 0.08, 30.04], [-7.39, 0.72, 29.42], [-3.91, 1.47, 29.01], [-1.74, 1.99, 28.1], [-7.58, 6.4, 27.68], [-4.91, 7.0, 27.04], [-8.4, 0.48, 26.79], [-5.73, 1.08, 26.13], [-2.36, 1.82, 25.78], [-8.65, 2.34, 24.86], [-5.97, 6.75, 24.49], [-1.88, 0.02, 23.84], [-6.82, 0.83, 23.59], [-4.11, 1.42, 22.92], [-0.78, 2.18, 22.52], [-7.73, 6.36, 21.67], [-4.38, 7.09, 21.29], [-0.27, 0.37, 20.57], [-5.23, 1.21, 20.37], [-2.64, 1.61, 19.62], [-7.31, 2.62, 19.42]], "largest_force_eV_per_A": 0.069}, "run_times": ["structure search with the learned potential PET-MAD and D3 (120 atoms): 124 s on 16 vCPUs (Intel Xeon).", "r²SCAN+rVV10 relaxation of a slab in our DFT code, 3 runs (48 to 120 atoms): 70 to 151 s each on 16 vCPUs (Intel Xeon).", "r²SCAN+rVV10 single point of a slab in our DFT code, 3 runs (48 to 120 atoms): 43 to 290 s each on 16 vCPUs (Intel Xeon)."]}